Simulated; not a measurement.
{"property": "core-level binding energies and their shifts (XPS)", "surface": "bare Co(0001)", "species": "What this step leaves on the surface.", "step": "Dissociative adsorption, on bare Co(0001): AlCl₃ monomer dissociates at its bond to Cl", "equation": "AlCl₃ → AlCl₂* + Cl*", "notation": "A star marks what is bound to the surface. AlCl₃ arrives as a monomer. Such compounds can form dimers or chains, and the energies leave out what it takes to part those.", "molecules": ["AlCl₃, aluminium trichloride"], "structure_from": "r²SCAN+rVV10 in our DFT code relaxed it, after a search with a learned potential. In that functional the step's energy is -2.28 eV, where a negative one is downhill. That doesn't show that the step occurs, and the product may have lower forms.", "series": ["Core levels after a step on several surfaces: AlCl₃ monomer dissociates at its bond to Cl, changing the surface", "Core levels after a step on bare Co(0001): MCl₃ dissociates at its bond to Cl, changing the central atom M", "Core levels after a step on bare Co(0001): AlL₃ dissociates at its bond to L, changing the ligand L"], "slab": "The slab was cut from the bulk crystal, with 4 atomic layers. The lowest 2 are held at the bulk's places. Here its cell has 64 Co, Al and 3 Cl in all, on 0.84 nm², which makes 1.19 of the added species per nm².", "definition": "A binding energy is the energy that takes one electron out of that atom's core shell, with the other electrons relaxed and the nuclei held, as in the main line of an X-ray photoelectron spectrum (XPS). It counts from the Fermi level. For a shift from a gas, the clean face's work function is added. A shift is this line less the other, so that a positive one is a higher binding energy. Its initial-state part is the change in the depth of the shell's Kohn–Sham level without a hole, and its final-state part is the rest, which is negative where the hole is better screened. Satellites, multiplets and vibrations are left out.", "method": "Plane-wave PAW DFT in VASP 6.6.1, in r²SCAN, RPBE and PBEsol, all on that one structure, with a cutoff of 450 eV, real-space projectors, Gaussian smearing of 0.15 eV, a shifted 3×3 mesh, and the Coulomb kernel cut off across the vacuum. The PAW files are Co, Al_GW and Cl_GW. Each energy is the difference of two self-consistent total energies, with and without the hole (ΔSCF). The hole is spherical and has no spin, and the rest of the core is frozen. The runs are spin-polarised, with a free moment. The electron goes to the Fermi level. Our own classical correction, for a charge and its mirror image with the calculated dipole, takes out the repulsion of the hole's periodic images. Charges are Bader's, from critic2, and count the hole's own. They're only a rough guide to a shift, since a hole makes its atom's basin swell, and the border between two atoms of one element moves easily. So a species' gain of Bader electrons overstates what the hole draws from the slab, most of all where its atom is bonded to the surface. A bond here is a distance within about 0.4 Å of the sum of two covalent radii.", "scale": "The calculation gives only differences, so each functional is made to match one measured line of each element, which no shift depends on: Al 2p3/2 at 72.7 eV from the Fermi level in aluminium (as given by Preobrajenski et al., 2021); Cl 2p3/2 at 207.39 eV in HCl gas (as given by Beach, 1985); Co 2p3/2 at 778.06 eV from the Fermi level in CoTe₂ (as given by Shelke et al., 2025).", "known_errors": "Our lab check was on faces of metals, clean and with atoms or small molecules. r²SCAN missed 19 measured shifts of the substrate's own top atoms by 0.07 eV on average, or 20% of their mean size (RPBE by 0.06 eV and PBEsol by 0.06 eV), and by 0.1 at most, and had the right sign in 15 of the 15 of 0.2 eV or more. It missed 34 binding energies by 0.20 eV on average, or 0.05% (RPBE by 0.26 eV and PBEsol by 0.27 eV), and by 0.7 at most. In a change of those from one species or surface to another it missed by 0.29 eV, or 23% of the changes' mean size. That met our own marks. It had no case like this one, with such a species on this sort of substrate, so these values' errors may be larger. The scale of Al and Co is set in a metallic crystal, and carries over to other materials less well. On such scales r²SCAN's binding energies of gases were off from measurements by -0.1 to +0.1 eV for Sn, -1.2 to -0.3 eV for Ti, -1.1 to -0.3 eV for Cr, +0.3 to +0.4 eV for Fe and +0.2 to +0.9 eV for Co (at most 0.3%), and no other element was tested. A distance between such a line and another element's has that error too, and shifts between like compounds should be surer. On the molecules by which we chose the PAW files, r²SCAN's shifts differed on average from those of all-electron PySCF, whose whole core relaxes, by 0.15 eV for Al (6%; 6 molecules; 0.09 eV in the final-state part alone), 0.09 eV for Cl (3%; 7 molecules; 0.03 eV in the final-state part alone) and 0.04 eV for Co (5%; 2 molecules; 0.17 eV in the final-state part alone). In tests on Al, Cu or Ru, a line moved by 0.02 eV on average and 0.07 at most with the holes twice as far apart, at the same coverage (6 holes, in PBEsol); by 0.01 eV on average and 0.02 at most with a finer k-mesh (6 holes, in PBEsol); by 0.04 eV on average and 0.14 at most with a cutoff of 600 eV and exact projectors (6 holes, in r²SCAN). At the top of a tall species the holes' distance moved one by 0.11 eV. No thicker slab of a metal was tested. No shift of a surface species from a free molecule was checked against measurements, and such a one also has the error of the face's vacuum level. The lines are for this coverage, and include the field of the species in the other cells. In three PBEsol tests outside metals, a quarter of the coverage moved a line by 0.14 to 0.37 eV, or 14 to 27% of the species' change to the vacuum level. A line also depends on its structure: bonds 0.02 Å shorter moved one molecule's Hf 4f by 0.22 eV.", "doubts_on_the_structure": ["Each line's atom is described by its bonds in the structure that was used."], "substrate": {"about": "Its own lines are of a hole in a supercell of 36 atoms of the bulk crystal, at the slab's calculated lattice. The scales' crystals have lattices of their own, so even a pure metal's line can differ a little from the one that sets its scale.", "binding_energy_eV": {"Co 2p3/2": {"r²SCAN": 778.42, "RPBE": 778.29, "PBEsol": 778.35}}, "clean_face's_work_function_eV": {"r²SCAN": 5.01, "RPBE": 4.78, "PBEsol": 5.1}, "work_function_with_the_species_in_r²SCAN_eV": 5.23}, "lines": [{"line": "Al 2p3/2", "atom": "Al1", "which_is": "Al in AlCl2, bonded to 2 Cl, and to 3 Co of the surface", "atoms_like_it_with_itself": 1, "bond_lengths_ang": {"Cl": [2.09, 2.39], "surface Co": [2.28, 2.53, 2.76]}, "height_over_the_clean_face's_outermost_heavy_atom_ang": 2.0, "binding_energy_eV": {"r²SCAN": 73.52, "RPBE": 73.44, "PBEsol": 73.41}, "shifts": [{"from": "free AlCl3's Al bonded to 3 Cl", "eV": {"r²SCAN": -4.1, "RPBE": -4.17, "PBEsol": -3.89}, "initial-state_part_in_r²SCAN_eV": -0.79, "final-state_part_in_r²SCAN_eV": -3.31}], "in_r²SCAN": {"bader_charge_without_and_with_the_hole_e": [1.86, 1.03], "species'_gain_of_bader_electrons_with_the_hole": 1.63, "correction_for_the_hole's_images_already_included_eV": -0.01}}, {"line": "Cl 2p3/2", "atom": "Cl2", "which_is": "Cl, bonded to 3 Co of the surface", "atoms_like_it_with_itself": 1, "bond_lengths_ang": {"surface Co": [2.34, 2.34, 2.34]}, "height_over_the_clean_face's_outermost_heavy_atom_ang": 1.9, "binding_energy_eV": {"r²SCAN": 198.64, "RPBE": 198.69, "PBEsol": 198.71}, "shifts": [{"from": "free AlCl3's Cl bonded to Al", "eV": {"r²SCAN": -2.78, "RPBE": -2.87, "PBEsol": -2.63}, "initial-state_part_in_r²SCAN_eV": 0.62, "final-state_part_in_r²SCAN_eV": -3.4}], "in_r²SCAN": {"bader_charge_without_and_with_the_hole_e": [-0.54, -0.04], "species'_gain_of_bader_electrons_with_the_hole": 0.56, "correction_for_the_hole's_images_already_included_eV": -0.01}}, {"line": "Cl 2p3/2", "atom": "Cl3", "which_is": "Cl in AlCl2, bonded to Al, and to 3 Co of the surface", "atoms_like_it_with_itself": 1, "bond_lengths_ang": {"Al": [2.39], "surface Co": [2.49, 2.53, 2.6]}, "height_over_the_clean_face's_outermost_heavy_atom_ang": 2.1, "binding_energy_eV": {"r²SCAN": 199.1, "RPBE": 199.01, "PBEsol": 199.01}, "shifts": [{"from": "free AlCl3's Cl bonded to Al", "eV": {"r²SCAN": -2.32, "RPBE": -2.55, "PBEsol": -2.32}, "initial-state_part_in_r²SCAN_eV": 1.01, "final-state_part_in_r²SCAN_eV": -3.33}], "in_r²SCAN": {"bader_charge_without_and_with_the_hole_e": [-0.7, -0.12], "species'_gain_of_bader_electrons_with_the_hole": 0.63, "correction_for_the_hole's_images_already_included_eV": -0.01}}, {"line": "Cl 2p3/2", "atom": "Cl4", "which_is": "Cl in AlCl2, bonded to Al", "atoms_like_it_with_itself": 1, "bond_lengths_ang": {"Al": [2.09]}, "height_over_the_clean_face's_outermost_heavy_atom_ang": 4.0, "binding_energy_eV": {"r²SCAN": 198.97, "RPBE": 198.94, "PBEsol": 198.89}, "shifts": [{"from": "free AlCl3's Cl bonded to Al", "eV": {"r²SCAN": -2.45, "RPBE": -2.62, "PBEsol": -2.44}, "initial-state_part_in_r²SCAN_eV": -0.34, "final-state_part_in_r²SCAN_eV": -2.11}], "in_r²SCAN": {"bader_charge_without_and_with_the_hole_e": [-0.8, -0.05], "species'_gain_of_bader_electrons_with_the_hole": 0.85, "correction_for_the_hole's_images_already_included_eV": -0.2}}, {"line": "Co 2p3/2", "atom": "Co5", "which_is": "surface Co bonded to 9 Co, and to Al and Cl of the species", "atoms_like_it_with_itself": 1, "bond_lengths_ang": {"Co": "2.41 to 2.56", "species Al": [2.53], "species Cl": [2.6]}, "height_over_the_clean_face's_outermost_heavy_atom_ang": 0.1, "doubt": "The atom has a moment, so its measured line is split by the hole's spin, and this is only about the mean of those parts.", "binding_energy_eV": {"r²SCAN": 778.27, "RPBE": 778.08, "PBEsol": 778.12}, "shifts": [{"from": "the substrate's own line", "eV": {"r²SCAN": -0.15, "RPBE": -0.21, "PBEsol": -0.23}, "initial-state_part_in_r²SCAN_eV": -0.17, "final-state_part_in_r²SCAN_eV": 0.02}], "in_r²SCAN": {"bader_charge_without_and_with_the_hole_e": [-0.08, -0.14], "moment_without_and_with_the_hole_muB": [1.77, 0.43], "correction_for_the_hole's_images_already_included_eV": 0.0}}, {"line": "Co 2p3/2", "atom": "Co6", "which_is": "surface Co bonded to 9 Co, and to Al of the species", "atoms_like_it_with_itself": 2, "bond_lengths_ang": {"Co": "2.36 to 2.56", "species Al": [2.28]}, "height_over_the_clean_face's_outermost_heavy_atom_ang": -0.1, "doubt": "The atom has a moment, so its measured line is split by the hole's spin, and this is only about the mean of those parts.", "binding_energy_eV": {"r²SCAN": 778.39, "RPBE": 778.22, "PBEsol": 778.25}, "shifts": [{"from": "the substrate's own line", "eV": {"r²SCAN": -0.03, "RPBE": -0.07, "PBEsol": -0.1}, "initial-state_part_in_r²SCAN_eV": -0.15, "final-state_part_in_r²SCAN_eV": 0.12}], "in_r²SCAN": {"bader_charge_without_and_with_the_hole_e": [-0.63, -0.59], "moment_without_and_with_the_hole_muB": [1.55, 0.33], "range_of_the_like_atoms'_initial-state_shifts_from_this_one_eV": [0.0, 0.08], "correction_for_the_hole's_images_already_included_eV": 0.0}}, {"line": "Co 2p3/2", "atom": "Co7", "which_is": "surface Co bonded to 9 Co, and to Cl of the species", "atoms_like_it_with_itself": 5, "bond_lengths_ang": {"Co": "2.41 to 2.54", "species Cl": [2.53]}, "height_over_the_clean_face's_outermost_heavy_atom_ang": 0.1, "doubt": "The atom has a moment, so its measured line is split by the hole's spin, and this is only about the mean of those parts.", "binding_energy_eV": {"r²SCAN": 778.28, "RPBE": 778.07, "PBEsol": 778.12}, "shifts": [{"from": "the substrate's own line", "eV": {"r²SCAN": -0.14, "RPBE": -0.22, "PBEsol": -0.23}, "initial-state_part_in_r²SCAN_eV": -0.15, "final-state_part_in_r²SCAN_eV": 0.01}], "in_r²SCAN": {"bader_charge_without_and_with_the_hole_e": [0.1, -0.01], "moment_without_and_with_the_hole_muB": [1.89, 0.52], "correction_for_the_hole's_images_already_included_eV": 0.0}}], "agreement_of_the_functionals": {"shifts_whose_sign_they_agree_on": 6, "shifts_whose_sign_they_disagree_on": 0, "other_shifts_within_0.1_eV_of_zero_in_one_or_more": 1, "their_mean_span": "0.17 eV, or 10% of the shifts' mean size"}, "clean_face's_top_atoms'_binding_energies_in_r²SCAN_eV": ["Co bonded to 9 Co, 0.0 Å deep: 778.28", "Co bonded to 12 Co, 1.9 Å deep: 778.47"], "structure": {"about": "In Å, with z along the outward normal. The atoms with lines are numbered, and the rest of the species and the slab's nearest atoms follow.", "cell_ang": [[9.853, 0.0, 0.0], [-4.927, 8.533, 0.0], [0.0, 0.0, 20.0]], "atoms": ["Al1 0.00 0.00 0.00", "Cl2 0.62 6.41 -0.13", "Cl3 0.63 2.30 0.14", "Cl4 -0.31 -0.56 1.98", "Co5 -0.67 1.47 -1.94", "Co6 0.64 -0.73 -2.07", "Co7 1.87 1.43 -1.89", "Co -0.65 5.70 -1.96", "Co 0.62 7.90 -1.94", "Co 1.90 5.71 -1.96", "Co 0.62 -2.12 -3.98", "Co 1.86 0.04 -3.95", "Co -0.62 0.04 -3.94", "Co 1.85 -2.80 -2.03", "Co -1.81 -0.65 -1.98", "Co -3.08 1.46 -2.03", "Co -0.60 -2.79 -2.02", "Co 3.05 -0.67 -2.04", "Co -1.83 2.16 -3.95", "Co 0.63 2.16 -3.89", "Co -1.87 3.60 -2.05", "Co 4.31 1.45 -2.04", "Co 3.07 2.15 -3.93", "Co 0.62 3.58 -1.99", "Co 3.10 3.59 -2.04", "Co 3.09 -2.11 -3.94", "Co -1.85 -2.10 -3.93", "Co -3.08 0.02 -3.92", "Co -0.60 4.30 -3.93", "Co 4.33 0.02 -3.94", "Co 1.84 4.31 -3.93"]}, "run_times": ["the ground state of a slab in VASP, in PBEsol and then RPBE and then r²SCAN (68 atoms): 4,199 s on 16 vCPUs (AMD EPYC).", "a core hole of a slab in VASP, in PBEsol and then RPBE and then r²SCAN, 7 runs (68 atoms): 3,994 to 5,928 s each on 16 vCPUs (AMD EPYC, Intel Xeon)."]}